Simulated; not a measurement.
{"series": "Core levels after adsorption of pyridine on the metals, nitrides and oxides that meet in selective deposition", "what_changes": "the surface", "about": "These values are gathered from the members' own records, and the series may have further members that aren't given here. A pair of members is compared in the methods that have both. The methods disagree on it if two put it in opposite orders, each by more than any stated margin, and it's otherwise too close to tell if one is within that margin. Signs are counted likewise. A percentage is null where the mean size is within the margin. Agreement between methods doesn't show that they're right.", "quantities": [{"quantity": "N 1s binding energy from the Fermi level, in eV", "methods_and_checks": ["Plane-wave PAW DFT in VASP 6.6.1, as the difference of total energies with and without a core hole, corrected on a surface for the hole's periodic images. Each functional takes the same structure, which r²SCAN+rVV10 in our DFT code relaxed, mostly from a learned potential's proposal. Each element's binding energies are tied to one measured line, so the functionals' agreement on their size shows little, and it's their changes between members that test them. The runs have a frozen core, and on our test molecules r²SCAN's 2p shifts of Al, Si, P and S were on average 6 to 7% larger than all-electron PySCF's, by up to 0.6 eV, and some metals' were off by as large a share or more. A small shift whose initial- and final-state parts nearly cancel can be off by a larger one. A member with unlike atoms of an element gives the sort that its note names. Unless the quantity names an element, that atom can be of another element from one member to the next, as the one that binds comes first. Outside metals each face has its own zero, its vacuum level, so a change of binding energy between faces includes that of their potentials, and spectra wouldn't show it as it stands. Members can differ in their site and coverage, and their own records have the known errors."], "members": [{"member": "bare Cu(111)", "note": "1s of N in pyridine, bonded to 2 C, and to Cu of the surface; its sort is unchecked against measurements", "r²SCAN": 399.21, "RPBE": 399.11, "PBEsol": 399.27}, {"member": "bare Ru(0001)", "note": "1s of N in pyridine, bonded to 2 C, and to Ru of the surface; its sort is unchecked against measurements", "r²SCAN": 398.11, "RPBE": 398.11, "PBEsol": 398.25}, {"member": "Ru(0001), with a quarter layer of O in hcp hollows (2×2)", "note": "1s of N in pyridine, bonded to 2 C, and to Ru of the surface; its sort is unchecked against measurements", "r²SCAN": 399.23, "RPBE": 399.16, "PBEsol": 399.31}, {"member": "bare Mo(110)", "note": "1s of N in pyridine, bonded to 2 C, and to Mo of the surface; its sort is unchecked against measurements", "r²SCAN": 398.03, "RPBE": 398.04, "PBEsol": 398.18}, {"member": "Mo(110), with half a layer of O in threefold hollows (2×1)", "note": "1s of N in pyridine, bonded to 2 C, and to 2 Mo of the surface; its sort is unchecked against measurements", "r²SCAN": 399.29, "RPBE": 399.21, "PBEsol": 399.38}, {"member": "bare W(110)", "note": "1s of N in pyridine, bonded to 2 C, and to W of the surface; its sort is unchecked against measurements", "r²SCAN": 398.0, "RPBE": 398.03, "PBEsol": 398.19}, {"member": "bare TiN(100)", "note": "1s of N in pyridine, bonded to 2 C, and to Ti of the surface; its sort is unchecked against measurements", "r²SCAN": 397.9, "RPBE": 397.84, "PBEsol": 397.94}], "agreement": {"margin": 0.1, "all methods": {"on_each_member's_sign": {"agree": 7, "disagree": 0}, "on_each_pair's_order": {"agree": 14, "disagree": 0, "too_close_to_tell": 7}}, "RPBE against r²SCAN": {"on_each_member's_sign": {"agree": 7, "disagree": 0}, "on_each_pair's_order": {"agree": 14, "disagree": 0, "too_close_to_tell": 7}, "mean_difference": -0.0386, "mean_absolute_difference_as_percent_of_the_mean_size": 0.0, "mean_absolute_difference_in_changes_between_members_as_percent_of_their_mean_size": 8.2}, "PBEsol against r²SCAN": {"on_each_member's_sign": {"agree": 7, "disagree": 0}, "on_each_pair's_order": {"agree": 14, "disagree": 0, "too_close_to_tell": 7}, "mean_difference": 0.107, "mean_absolute_difference_as_percent_of_the_mean_size": 0.0, "mean_absolute_difference_in_changes_between_members_as_percent_of_their_mean_size": 8.8}}}, {"quantity": "shift from free pyridine's N bonded to 2 C, in eV", "methods_and_checks": ["Plane-wave PAW DFT in VASP 6.6.1, as the difference of total energies with and without a core hole, corrected on a surface for the hole's periodic images. Each functional takes the same structure, which r²SCAN+rVV10 in our DFT code relaxed, mostly from a learned potential's proposal. Each element's binding energies are tied to one measured line, so the functionals' agreement on their size shows little, and it's their changes between members that test them. The runs have a frozen core, and on our test molecules r²SCAN's 2p shifts of Al, Si, P and S were on average 6 to 7% larger than all-electron PySCF's, by up to 0.6 eV, and some metals' were off by as large a share or more. A small shift whose initial- and final-state parts nearly cancel can be off by a larger one. A member with unlike atoms of an element gives the sort that its note names. Unless the quantity names an element, that atom can be of another element from one member to the next, as the one that binds comes first. Outside metals each face has its own zero, its vacuum level, so a change of binding energy between faces includes that of their potentials, and spectra wouldn't show it as it stands. Members can differ in their site and coverage, and their own records have the known errors."], "members": [{"member": "bare Cu(111)", "note": "1s of N in pyridine, bonded to 2 C, and to Cu of the surface; counted from free pyridine's N bonded to 2 C; its sort is unchecked against measurements", "r²SCAN": -0.52, "RPBE": -0.77, "PBEsol": -0.49}, {"member": "bare Ru(0001)", "note": "1s of N in pyridine, bonded to 2 C, and to Ru of the surface; counted from free pyridine's N bonded to 2 C; its sort is unchecked against measurements", "r²SCAN": -1.42, "RPBE": -1.5, "PBEsol": -1.26}, {"member": "Ru(0001), with a quarter layer of O in hcp hollows (2×2)", "note": "1s of N in pyridine, bonded to 2 C, and to Ru of the surface; counted from free pyridine's N bonded to 2 C; its sort is unchecked against measurements", "r²SCAN": -0.14, "RPBE": -0.3, "PBEsol": -0.07}, {"member": "bare Mo(110)", "note": "1s of N in pyridine, bonded to 2 C, and to Mo of the surface; counted from free pyridine's N bonded to 2 C; its sort is unchecked against measurements", "r²SCAN": -1.92, "RPBE": -2.0, "PBEsol": -1.76}, {"member": "Mo(110), with half a layer of O in threefold hollows (2×1)", "note": "1s of N in pyridine, bonded to 2 C, and to 2 Mo of the surface; counted from free pyridine's N bonded to 2 C; its sort is unchecked against measurements", "r²SCAN": -0.2, "RPBE": -0.37, "PBEsol": -0.14}, {"member": "bare W(110)", "note": "1s of N in pyridine, bonded to 2 C, and to W of the surface; counted from free pyridine's N bonded to 2 C; its sort is unchecked against measurements", "r²SCAN": -1.67, "RPBE": -1.77, "PBEsol": -1.58}, {"member": "bare TiN(100)", "note": "1s of N in pyridine, bonded to 2 C, and to Ti of the surface; counted from free pyridine's N bonded to 2 C; its sort is unchecked against measurements", "r²SCAN": -3.97, "RPBE": -4.02, "PBEsol": -3.83}, {"member": "hydroxylated monoclinic HfO₂(-111), with 2.3 terminal OH and 2.3 bridging OH per nm²", "note": "1s of N in pyridine, bonded to 2 C, and to Hf of the surface; counted from free pyridine's N bonded to 2 C; its sort is unchecked against measurements", "r²SCAN": 0.55, "HSE06": 0.6, "PBEsol": 0.5}, {"member": "amorphous SiO₂ with 4.1 OH per nm²", "note": "1s of N in pyridine (which has no bond to the surface), bonded to 2 C; counted from free pyridine's N bonded to 2 C; its sort is unchecked against measurements", "r²SCAN": 0.41, "HSE06": 0.4, "PBEsol": 0.36}, {"member": "α-cristobalite SiO₂(101) with 4.9 single silanols per nm²", "note": "1s of N in pyridine (which has no bond to the surface), bonded to 2 C; counted from free pyridine's N bonded to 2 C; its sort is unchecked against measurements", "r²SCAN": 0.47, "HSE06": 0.47, "PBEsol": 0.44}, {"member": "α-cristobalite SiO₂(101) with 2.4 OSiMe₃ and 2.4 OH per nm²", "note": "1s of N in pyridine (which has no bond to the surface), bonded to 2 C; counted from free pyridine's N bonded to 2 C; its sort is unchecked against measurements", "r²SCAN": -0.1, "HSE06": -0.08, "PBEsol": -0.13}], "agreement": {"margin": 0.1, "all methods": {"on_each_member's_sign": {"agree": 9, "disagree": 0, "too_close_to_tell": 2}, "on_each_pair's_order": {"agree": 50, "disagree": 0, "too_close_to_tell": 5}}, "PBEsol against r²SCAN": {"on_each_member's_sign": {"agree": 9, "disagree": 0, "too_close_to_tell": 2}, "on_each_pair's_order": {"agree": 50, "disagree": 0, "too_close_to_tell": 5}, "mean_difference": 0.05, "mean_absolute_difference_as_percent_of_the_mean_size": 7.7, "mean_absolute_difference_in_changes_between_members_as_percent_of_their_mean_size": 6.5}, "RPBE against r²SCAN": {"on_each_member's_sign": {"agree": 7, "disagree": 0}, "on_each_pair's_order": {"agree": 20, "disagree": 0, "too_close_to_tell": 1}, "mean_difference": -0.127, "mean_absolute_difference_as_percent_of_the_mean_size": 9.0, "mean_absolute_difference_in_changes_between_members_as_percent_of_their_mean_size": 5.3}, "HSE06 against r²SCAN": {"on_each_member's_sign": {"agree": 3, "disagree": 0, "too_close_to_tell": 1}, "on_each_pair's_order": {"agree": 4, "disagree": 0, "too_close_to_tell": 2}, "mean_difference": 0.015, "mean_absolute_difference_as_percent_of_the_mean_size": 5.2, "mean_absolute_difference_in_changes_between_members_as_percent_of_their_mean_size": 10.0}}}, {"quantity": "C 1s binding energy from the Fermi level, in eV", "methods_and_checks": ["Plane-wave PAW DFT in VASP 6.6.1, as the difference of total energies with and without a core hole, corrected on a surface for the hole's periodic images. Each functional takes the same structure, which r²SCAN+rVV10 in our DFT code relaxed, mostly from a learned potential's proposal. Each element's binding energies are tied to one measured line, so the functionals' agreement on their size shows little, and it's their changes between members that test them. The runs have a frozen core, and on our test molecules r²SCAN's 2p shifts of Al, Si, P and S were on average 6 to 7% larger than all-electron PySCF's, by up to 0.6 eV, and some metals' were off by as large a share or more. A small shift whose initial- and final-state parts nearly cancel can be off by a larger one. A member with unlike atoms of an element gives the sort that its note names. Unless the quantity names an element, that atom can be of another element from one member to the next, as the one that binds comes first. Outside metals each face has its own zero, its vacuum level, so a change of binding energy between faces includes that of their potentials, and spectra wouldn't show it as it stands. Members can differ in their site and coverage, and their own records have the known errors."], "members": [{"member": "bare Cu(111)", "note": "1s of C in pyridine, bonded to H, N and C; its sort is unchecked against measurements", "r²SCAN": 285.33, "RPBE": 285.21, "PBEsol": 285.3}, {"member": "bare Ru(0001)", "note": "1s of C in pyridine, bonded to H, N and C, and to Ru of the surface; its sort is unchecked against measurements", "r²SCAN": 285.1, "RPBE": 285.06, "PBEsol": 285.16}, {"member": "Ru(0001), with a quarter layer of O in hcp hollows (2×2)", "note": "1s of C in pyridine, bonded to H, N and C; its sort is unchecked against measurements", "r²SCAN": 285.01, "RPBE": 284.92, "PBEsol": 284.99}, {"member": "bare Mo(110)", "note": "1s of C in pyridine, bonded to H, N and C, and to 2 Mo of the surface; its sort is unchecked against measurements", "r²SCAN": 285.12, "RPBE": 285.13, "PBEsol": 285.24}, {"member": "Mo(110), with half a layer of O in threefold hollows (2×1)", "note": "1s of C in pyridine, bonded to H, N and C; its sort is unchecked against measurements", "r²SCAN": 285.13, "RPBE": 285.0, "PBEsol": 285.11}, {"member": "bare W(110)", "note": "1s of C in pyridine, bonded to H, N and C, and to 2 W of the surface; its sort is unchecked against measurements", "r²SCAN": 285.22, "RPBE": 285.24, "PBEsol": 285.35}, {"member": "bare TiN(100)", "note": "1s of C in pyridine, bonded to H and 2 C, and to Ti of the surface; the mean of 1 at 283.89 and 2 at 284.47 in r²SCAN; its sort is unchecked against measurements", "r²SCAN": 284.27, "RPBE": 284.21, "PBEsol": 284.28}]}, {"quantity": "shift from free pyridine's C bonded to H, N and C, in eV", "methods_and_checks": ["Plane-wave PAW DFT in VASP 6.6.1, as the difference of total energies with and without a core hole, corrected on a surface for the hole's periodic images. Each functional takes the same structure, which r²SCAN+rVV10 in our DFT code relaxed, mostly from a learned potential's proposal. Each element's binding energies are tied to one measured line, so the functionals' agreement on their size shows little, and it's their changes between members that test them. The runs have a frozen core, and on our test molecules r²SCAN's 2p shifts of Al, Si, P and S were on average 6 to 7% larger than all-electron PySCF's, by up to 0.6 eV, and some metals' were off by as large a share or more. A small shift whose initial- and final-state parts nearly cancel can be off by a larger one. A member with unlike atoms of an element gives the sort that its note names. Unless the quantity names an element, that atom can be of another element from one member to the next, as the one that binds comes first. Outside metals each face has its own zero, its vacuum level, so a change of binding energy between faces includes that of their potentials, and spectra wouldn't show it as it stands. Members can differ in their site and coverage, and their own records have the known errors."], "members": [{"member": "bare Cu(111)", "note": "1s of C in pyridine, bonded to H, N and C; counted from free pyridine's C bonded to H, N and C; its sort is unchecked against measurements", "r²SCAN": -1.15, "RPBE": -1.4, "PBEsol": -1.18}, {"member": "bare Ru(0001)", "note": "1s of C in pyridine, bonded to H, N and C, and to Ru of the surface; counted from free pyridine's C bonded to H, N and C; its sort is unchecked against measurements", "r²SCAN": -1.19, "RPBE": -1.29, "PBEsol": -1.06}, {"member": "Ru(0001), with a quarter layer of O in hcp hollows (2×2)", "note": "1s of C in pyridine, bonded to H, N and C; counted from free pyridine's C bonded to H, N and C; its sort is unchecked against measurements", "r²SCAN": -1.11, "RPBE": -1.28, "PBEsol": -1.1}, {"member": "bare Mo(110)", "note": "1s of C in pyridine, bonded to H, N and C, and to 2 Mo of the surface; counted from free pyridine's C bonded to H, N and C; its sort is unchecked against measurements", "r²SCAN": -1.59, "RPBE": -1.64, "PBEsol": -1.41}, {"member": "Mo(110), with half a layer of O in threefold hollows (2×1)", "note": "1s of C in pyridine, bonded to H, N and C; counted from free pyridine's C bonded to H, N and C; its sort is unchecked against measurements", "r²SCAN": -1.12, "RPBE": -1.31, "PBEsol": -1.13}, {"member": "bare W(110)", "note": "1s of C in pyridine, bonded to H, N and C, and to 2 W of the surface; counted from free pyridine's C bonded to H, N and C; its sort is unchecked against measurements", "r²SCAN": -1.2, "RPBE": -1.29, "PBEsol": -1.13}, {"member": "bare TiN(100)", "note": "1s of C in pyridine, bonded to H, C and N, and to Ti of the surface; counted from free pyridine's C bonded to H, N and C; its sort is unchecked against measurements", "r²SCAN": -3.55, "RPBE": -3.62, "PBEsol": -3.45}, {"member": "hydroxylated monoclinic HfO₂(-111), with 2.3 terminal OH and 2.3 bridging OH per nm²", "note": "1s of C in pyridine, bonded to H, N and C; counted from free pyridine's C bonded to H, N and C; its sort is unchecked against measurements", "r²SCAN": 0.02, "HSE06": 0.06, "PBEsol": -0.04}, {"member": "amorphous SiO₂ with 4.1 OH per nm²", "note": "1s of C in pyridine (which has no bond to the surface), bonded to H, N and C; counted from free pyridine's C bonded to H, N and C; its sort is unchecked against measurements", "r²SCAN": -0.03, "HSE06": -0.03, "PBEsol": -0.1}, {"member": "α-cristobalite SiO₂(101) with 4.9 single silanols per nm²", "note": "1s of C in pyridine (which has no bond to the surface), bonded to H, N and C; counted from free pyridine's C bonded to H, N and C; its sort is unchecked against measurements", "r²SCAN": 0.11, "HSE06": 0.11, "PBEsol": 0.06}, {"member": "α-cristobalite SiO₂(101) with 2.4 OSiMe₃ and 2.4 OH per nm²", "note": "1s of C in pyridine (which has no bond to the surface), bonded to H, N and C; counted from free pyridine's C bonded to H, N and C; its sort is unchecked against measurements", "r²SCAN": -0.42, "HSE06": -0.43, "PBEsol": -0.48}], "agreement": {"margin": 0.1, "all methods": {"on_each_member's_sign": {"agree": 8, "disagree": 0, "too_close_to_tell": 3}, "on_each_pair's_order": {"agree": 43, "disagree": 0, "too_close_to_tell": 12}}, "PBEsol against r²SCAN": {"on_each_member's_sign": {"agree": 8, "disagree": 0, "too_close_to_tell": 3}, "on_each_pair's_order": {"agree": 43, "disagree": 0, "too_close_to_tell": 12}, "mean_difference": 0.0191, "mean_absolute_difference_as_percent_of_the_mean_size": 6.7, "mean_absolute_difference_in_changes_between_members_as_percent_of_their_mean_size": 9.3}, "RPBE against r²SCAN": {"on_each_member's_sign": {"agree": 7, "disagree": 0}, "on_each_pair's_order": {"agree": 11, "disagree": 0, "too_close_to_tell": 10}, "mean_difference": -0.131, "mean_absolute_difference_as_percent_of_the_mean_size": 8.4, "mean_absolute_difference_in_changes_between_members_as_percent_of_their_mean_size": 11.1}, "HSE06 against r²SCAN": {"on_each_member's_sign": {"agree": 2, "disagree": 0, "too_close_to_tell": 2}, "on_each_pair's_order": {"agree": 4, "disagree": 0, "too_close_to_tell": 2}, "mean_difference": 0.0075, "mean_absolute_difference_as_percent_of_the_mean_size": 8.6, "mean_absolute_difference_in_changes_between_members_as_percent_of_their_mean_size": 9.1}}}, {"quantity": "shift from free pyridine's C bonded to H and 2 C, in eV", "methods_and_checks": ["Plane-wave PAW DFT in VASP 6.6.1, as the difference of total energies with and without a core hole, corrected on a surface for the hole's periodic images. Each functional takes the same structure, which r²SCAN+rVV10 in our DFT code relaxed, mostly from a learned potential's proposal. Each element's binding energies are tied to one measured line, so the functionals' agreement on their size shows little, and it's their changes between members that test them. The runs have a frozen core, and on our test molecules r²SCAN's 2p shifts of Al, Si, P and S were on average 6 to 7% larger than all-electron PySCF's, by up to 0.6 eV, and some metals' were off by as large a share or more. A small shift whose initial- and final-state parts nearly cancel can be off by a larger one. A member with unlike atoms of an element gives the sort that its note names. Unless the quantity names an element, that atom can be of another element from one member to the next, as the one that binds comes first. Outside metals each face has its own zero, its vacuum level, so a change of binding energy between faces includes that of their potentials, and spectra wouldn't show it as it stands. Members can differ in their site and coverage, and their own records have the known errors."], "members": [{"member": "bare Cu(111)", "note": "1s of C in pyridine, bonded to H and 2 C; counted from free pyridine's C bonded to H and 2 C (the one at 290.70 eV in r²SCAN, 1.39 and 1.39 Å from its heavy neighbours); its own record has a doubt; its sort is unchecked against measurements. Of its like atoms that share a line, only the one with the hole gives the shift. They differ in the gas, so a step to another member can include a change of atom.", "r²SCAN": -0.8, "RPBE": -1.05, "PBEsol": -0.86}, {"member": "bare Ru(0001)", "note": "1s of C in pyridine, bonded to H and 2 C, and to Ru of the surface; counted from free pyridine's C bonded to H and 2 C (the mean of 2 such atoms, at 290.70 eV in r²SCAN); its sort is unchecked against measurements", "r²SCAN": -1.41, "RPBE": -1.51, "PBEsol": -1.31}, {"member": "Ru(0001), with a quarter layer of O in hcp hollows (2×2)", "note": "1s of C in pyridine, bonded to H and 2 C; counted from free pyridine's C bonded to H and 2 C (the one at 290.70 eV in r²SCAN, 1.39 and 1.39 Å from its heavy neighbours); its sort is unchecked against measurements. Of its like atoms that share a line, only the one with the hole gives the shift. They differ in the gas, so a step to another member can include a change of atom.", "r²SCAN": -0.75, "RPBE": -0.92, "PBEsol": -0.79}, {"member": "bare Mo(110)", "note": "1s of C in pyridine, bonded to H and 2 C, and to Mo of the surface; the mean of 2 at -2.09 and 1 at -1.83 in r²SCAN; counted from free pyridine's C bonded to H and 2 C (the mean of 2 such atoms, at 290.70 eV in r²SCAN) and free pyridine's C bonded to H and 2 C (the one at 291.01 eV in r²SCAN, 1.39 and 1.39 Å from its heavy neighbours); its sort is unchecked against measurements", "r²SCAN": -2.0, "RPBE": -2.09, "PBEsol": -1.88}, {"member": "Mo(110), with half a layer of O in threefold hollows (2×1)", "note": "1s of C in pyridine, bonded to H and 2 C; counted from free pyridine's C bonded to H and 2 C (the one at 290.70 eV in r²SCAN, 1.39 and 1.39 Å from its heavy neighbours); its sort is unchecked against measurements. Of its like atoms that share a line, only the one with the hole gives the shift. They differ in the gas, so a step to another member can include a change of atom.", "r²SCAN": -0.92, "RPBE": -1.13, "PBEsol": -0.99}, {"member": "bare W(110)", "note": "1s of C in pyridine, bonded to H and 2 C, and to W of the surface; the mean of 2 at -1.84 and 1 at -1.55 in r²SCAN; counted from free pyridine's C bonded to H and 2 C (the mean of 2 such atoms, at 290.70 eV in r²SCAN) and free pyridine's C bonded to H and 2 C (the one at 291.01 eV in r²SCAN, 1.39 and 1.39 Å from its heavy neighbours); its sort is unchecked against measurements", "r²SCAN": -1.74, "RPBE": -1.85, "PBEsol": -1.7}, {"member": "bare TiN(100)", "note": "1s of C in pyridine, bonded to H and 2 C, and to Ti of the surface; the mean of 1 at -4.42 and 2 at -3.53 in r²SCAN; counted from free pyridine's C bonded to H and 2 C (the one at 291.01 eV in r²SCAN, 1.39 and 1.39 Å from its heavy neighbours) and free pyridine's C bonded to H and 2 C (the mean of 2 such atoms, at 290.70 eV in r²SCAN); its sort is unchecked against measurements", "r²SCAN": -3.83, "RPBE": -3.88, "PBEsol": -3.71}, {"member": "hydroxylated monoclinic HfO₂(-111), with 2.3 terminal OH and 2.3 bridging OH per nm²", "note": "1s of C in pyridine, bonded to H and 2 C; counted from free pyridine's C bonded to H and 2 C (the one at 290.70 eV in r²SCAN, 1.39 and 1.39 Å from its heavy neighbours); its sort is unchecked against measurements. Of its like atoms that share a line, only the one with the hole gives the shift. They differ in the gas, so a step to another member can include a change of atom.", "r²SCAN": 0.08, "HSE06": 0.11, "PBEsol": 0.0}, {"member": "amorphous SiO₂ with 4.1 OH per nm²", "note": "1s of C in pyridine (which has no bond to the surface), bonded to H and 2 C; counted from free pyridine's C bonded to H and 2 C (the one at 290.70 eV in r²SCAN, 1.39 and 1.39 Å from its heavy neighbours); its sort is unchecked against measurements. Of its like atoms that share a line, only the one with the hole gives the shift. They differ in the gas, so a step to another member can include a change of atom.", "r²SCAN": -0.14, "HSE06": -0.15, "PBEsol": -0.2}, {"member": "α-cristobalite SiO₂(101) with 4.9 single silanols per nm²", "note": "1s of C in pyridine (which has no bond to the surface), bonded to H and 2 C; counted from free pyridine's C bonded to H and 2 C (the one at 290.70 eV in r²SCAN, 1.39 and 1.39 Å from its heavy neighbours); its sort is unchecked against measurements. Of its like atoms that share a line, only the one with the hole gives the shift. They differ in the gas, so a step to another member can include a change of atom.", "r²SCAN": 0.09, "HSE06": 0.08, "PBEsol": 0.04}, {"member": "α-cristobalite SiO₂(101) with 2.4 OSiMe₃ and 2.4 OH per nm²", "note": "1s of C in pyridine (which has no bond to the surface), bonded to H and 2 C; counted from free pyridine's C bonded to H and 2 C (the one at 290.70 eV in r²SCAN, 1.39 and 1.39 Å from its heavy neighbours); its sort is unchecked against measurements. Of its like atoms that share a line, only the one with the hole gives the shift. They differ in the gas, so a step to another member can include a change of atom.", "r²SCAN": -0.23, "HSE06": -0.23, "PBEsol": -0.28}], "agreement": {"margin": 0.1, "all methods": {"on_each_member's_sign": {"agree": 9, "disagree": 0, "too_close_to_tell": 2}, "on_each_pair's_order": {"agree": 51, "disagree": 0, "too_close_to_tell": 4}}, "PBEsol against r²SCAN": {"on_each_member's_sign": {"agree": 9, "disagree": 0, "too_close_to_tell": 2}, "on_each_pair's_order": {"agree": 52, "disagree": 0, "too_close_to_tell": 3}, "mean_difference": -0.00273, "mean_absolute_difference_as_percent_of_the_mean_size": 6.6, "mean_absolute_difference_in_changes_between_members_as_percent_of_their_mean_size": 7.0}, "RPBE against r²SCAN": {"on_each_member's_sign": {"agree": 7, "disagree": 0}, "on_each_pair's_order": {"agree": 19, "disagree": 0, "too_close_to_tell": 2}, "mean_difference": -0.14, "mean_absolute_difference_as_percent_of_the_mean_size": 8.6, "mean_absolute_difference_in_changes_between_members_as_percent_of_their_mean_size": 7.3}, "HSE06 against r²SCAN": {"on_each_member's_sign": {"agree": 2, "disagree": 0, "too_close_to_tell": 2}, "on_each_pair's_order": {"agree": 4, "disagree": 0, "too_close_to_tell": 2}, "mean_difference": 0.0025, "mean_absolute_difference_as_percent_of_the_mean_size": 9.3, "mean_absolute_difference_in_changes_between_members_as_percent_of_their_mean_size": 11.0}}}, {"quantity": "shift from the substrate's own line, of a surface atom that the species has changed, in eV", "methods_and_checks": ["Plane-wave PAW DFT in VASP 6.6.1, as the difference of total energies with and without a core hole, corrected on a surface for the hole's periodic images. Each functional takes the same structure, which r²SCAN+rVV10 in our DFT code relaxed, mostly from a learned potential's proposal. Each element's binding energies are tied to one measured line, so the functionals' agreement on their size shows little, and it's their changes between members that test them. The runs have a frozen core, and on our test molecules r²SCAN's 2p shifts of Al, Si, P and S were on average 6 to 7% larger than all-electron PySCF's, by up to 0.6 eV, and some metals' were off by as large a share or more. A small shift whose initial- and final-state parts nearly cancel can be off by a larger one. A member with unlike atoms of an element gives the sort that its note names. Unless the quantity names an element, that atom can be of another element from one member to the next, as the one that binds comes first. Outside metals each face has its own zero, its vacuum level, so a change of binding energy between faces includes that of their potentials, and spectra wouldn't show it as it stands. Members can differ in their site and coverage, and their own records have the known errors."], "members": [{"member": "bare Cu(111)", "note": "2p3/2 of surface Cu bonded to 9 Cu, and to N of the species; its sort is unchecked against measurements", "r²SCAN": -0.28, "RPBE": -0.27, "PBEsol": -0.26}, {"member": "bare Ru(0001)", "note": "3d5/2 of surface Ru bonded to 9 Ru, and to N of the species; its sort is unchecked against measurements", "r²SCAN": -0.15, "RPBE": -0.13, "PBEsol": -0.11}, {"member": "Ru(0001), with a quarter layer of O in hcp hollows (2×2)", "note": "3d5/2 of surface Ru bonded to 9 Ru, and to N of the species; its sort is unchecked against measurements", "r²SCAN": -0.31, "RPBE": -0.29, "PBEsol": -0.26}, {"member": "bare Mo(110)", "note": "3d5/2 of surface Mo bonded to 10 Mo, and to N of the species; its sort is unchecked against measurements", "r²SCAN": 0.07, "RPBE": 0.04, "PBEsol": 0.04}, {"member": "Mo(110), with half a layer of O in threefold hollows (2×1)", "note": "3d5/2 of surface Mo bonded to 2 O and 10 Mo, and to N of the species; its sort is unchecked against measurements", "r²SCAN": 0.51, "RPBE": 0.47, "PBEsol": 0.47}, {"member": "bare W(110)", "note": "4f7/2 of surface W bonded to 10 W, and to N of the species; its sort is unchecked against measurements", "r²SCAN": 0.06, "RPBE": 0.05, "PBEsol": 0.06}, {"member": "bare TiN(100)", "note": "2p3/2 of surface Ti bonded to 5 N, and to N of the species; its sort is unchecked against measurements", "r²SCAN": 0.4, "RPBE": 0.32, "PBEsol": 0.29}, {"member": "hydroxylated monoclinic HfO₂(-111), with 2.3 terminal OH and 2.3 bridging OH per nm²", "note": "4f7/2 of surface Hf bonded to 6 O, and to N of the species; its sort is unchecked against measurements", "r²SCAN": 0.2, "HSE06": 0.22, "PBEsol": 0.19}], "agreement": {"margin": 0.1, "all methods": {"on_each_member's_sign": {"agree": 6, "disagree": 0, "too_close_to_tell": 2}, "on_each_pair's_order": {"agree": 25, "disagree": 0, "too_close_to_tell": 3}}, "PBEsol against r²SCAN": {"on_each_member's_sign": {"agree": 6, "disagree": 0, "too_close_to_tell": 2}, "on_each_pair's_order": {"agree": 25, "disagree": 0, "too_close_to_tell": 3}, "mean_difference": -0.01, "mean_absolute_difference_as_percent_of_the_mean_size": 15.2, "mean_absolute_difference_in_changes_between_members_as_percent_of_their_mean_size": 16.5}, "RPBE against r²SCAN": {"on_each_member's_sign": {"agree": 5, "disagree": 0, "too_close_to_tell": 2}, "on_each_pair's_order": {"agree": 19, "disagree": 0, "too_close_to_tell": 2}, "mean_difference": -0.0157, "mean_absolute_difference_as_percent_of_the_mean_size": 11.8, "mean_absolute_difference_in_changes_between_members_as_percent_of_their_mean_size": 11.4}}}, {"quantity": "N 1s binding energy from the clean face's vacuum level, in eV", "methods_and_checks": ["Plane-wave PAW DFT in VASP 6.6.1, as the difference of total energies with and without a core hole, corrected on a surface for the hole's periodic images. Each functional takes the same structure, which r²SCAN+rVV10 in our DFT code relaxed, mostly from a learned potential's proposal. Each element's binding energies are tied to one measured line, so the functionals' agreement on their size shows little, and it's their changes between members that test them. The runs have a frozen core, and on our test molecules r²SCAN's 2p shifts of Al, Si, P and S were on average 6 to 7% larger than all-electron PySCF's, by up to 0.6 eV, and some metals' were off by as large a share or more. A small shift whose initial- and final-state parts nearly cancel can be off by a larger one. A member with unlike atoms of an element gives the sort that its note names. Unless the quantity names an element, that atom can be of another element from one member to the next, as the one that binds comes first. Outside metals each face has its own zero, its vacuum level, so a change of binding energy between faces includes that of their potentials, and spectra wouldn't show it as it stands. Members can differ in their site and coverage, and their own records have the known errors."], "members": [{"member": "hydroxylated monoclinic HfO₂(-111), with 2.3 terminal OH and 2.3 bridging OH per nm²", "note": "1s of N in pyridine, bonded to 2 C, and to Hf of the surface; its sort is unchecked against measurements", "r²SCAN": 405.13, "HSE06": 405.22, "PBEsol": 405.18}, {"member": "amorphous SiO₂ with 4.1 OH per nm²", "note": "1s of N in pyridine (which has no bond to the surface), bonded to 2 C; its sort is unchecked against measurements", "r²SCAN": 404.99, "HSE06": 405.02, "PBEsol": 405.04}, {"member": "α-cristobalite SiO₂(101) with 4.9 single silanols per nm²", "note": "1s of N in pyridine (which has no bond to the surface), bonded to 2 C; its sort is unchecked against measurements", "r²SCAN": 405.05, "HSE06": 405.09, "PBEsol": 405.13}, {"member": "α-cristobalite SiO₂(101) with 2.4 OSiMe₃ and 2.4 OH per nm²", "note": "1s of N in pyridine (which has no bond to the surface), bonded to 2 C; its sort is unchecked against measurements", "r²SCAN": 404.48, "HSE06": 404.53, "PBEsol": 404.55}], "agreement": {"margin": 0.1, "all methods": {"on_each_member's_sign": {"agree": 4, "disagree": 0}, "on_each_pair's_order": {"agree": 4, "disagree": 0, "too_close_to_tell": 2}}, "HSE06 against r²SCAN": {"on_each_member's_sign": {"agree": 4, "disagree": 0}, "on_each_pair's_order": {"agree": 4, "disagree": 0, "too_close_to_tell": 2}, "mean_difference": 0.0525, "mean_absolute_difference_as_percent_of_the_mean_size": 0.0, "mean_absolute_difference_in_changes_between_members_as_percent_of_their_mean_size": 9.5}, "PBEsol against r²SCAN": {"on_each_member's_sign": {"agree": 4, "disagree": 0}, "on_each_pair's_order": {"agree": 4, "disagree": 0, "too_close_to_tell": 2}, "mean_difference": 0.0625, "mean_absolute_difference_as_percent_of_the_mean_size": 0.0, "mean_absolute_difference_in_changes_between_members_as_percent_of_their_mean_size": 5.5}}}, {"quantity": "C 1s binding energy from the clean face's vacuum level, in eV", "methods_and_checks": ["Plane-wave PAW DFT in VASP 6.6.1, as the difference of total energies with and without a core hole, corrected on a surface for the hole's periodic images. Each functional takes the same structure, which r²SCAN+rVV10 in our DFT code relaxed, mostly from a learned potential's proposal. Each element's binding energies are tied to one measured line, so the functionals' agreement on their size shows little, and it's their changes between members that test them. The runs have a frozen core, and on our test molecules r²SCAN's 2p shifts of Al, Si, P and S were on average 6 to 7% larger than all-electron PySCF's, by up to 0.6 eV, and some metals' were off by as large a share or more. A small shift whose initial- and final-state parts nearly cancel can be off by a larger one. A member with unlike atoms of an element gives the sort that its note names. Unless the quantity names an element, that atom can be of another element from one member to the next, as the one that binds comes first. Outside metals each face has its own zero, its vacuum level, so a change of binding energy between faces includes that of their potentials, and spectra wouldn't show it as it stands. Members can differ in their site and coverage, and their own records have the known errors."], "members": [{"member": "hydroxylated monoclinic HfO₂(-111), with 2.3 terminal OH and 2.3 bridging OH per nm²", "note": "1s of C in pyridine, bonded to H, N and C; its sort is unchecked against measurements", "r²SCAN": 291.36, "HSE06": 291.46, "PBEsol": 291.35}, {"member": "amorphous SiO₂ with 4.1 OH per nm²", "note": "1s of C in pyridine (which has no bond to the surface), bonded to H, N and C; its sort is unchecked against measurements", "r²SCAN": 291.31, "HSE06": 291.37, "PBEsol": 291.3}, {"member": "α-cristobalite SiO₂(101) with 4.9 single silanols per nm²", "note": "1s of C in pyridine (which has no bond to the surface), bonded to H, N and C; its sort is unchecked against measurements", "r²SCAN": 291.45, "HSE06": 291.5, "PBEsol": 291.45}, {"member": "α-cristobalite SiO₂(101) with 2.4 OSiMe₃ and 2.4 OH per nm²", "note": "1s of C in pyridine (which has no bond to the surface), bonded to H, N and C; its sort is unchecked against measurements", "r²SCAN": 290.91, "HSE06": 290.97, "PBEsol": 290.91}], "agreement": {"margin": 0.1, "all methods": {"on_each_member's_sign": {"agree": 4, "disagree": 0}, "on_each_pair's_order": {"agree": 4, "disagree": 0, "too_close_to_tell": 2}}, "HSE06 against r²SCAN": {"on_each_member's_sign": {"agree": 4, "disagree": 0}, "on_each_pair's_order": {"agree": 4, "disagree": 0, "too_close_to_tell": 2}, "mean_difference": 0.0675, "mean_absolute_difference_as_percent_of_the_mean_size": 0.0, "mean_absolute_difference_in_changes_between_members_as_percent_of_their_mean_size": 9.0}, "PBEsol against r²SCAN": {"on_each_member's_sign": {"agree": 4, "disagree": 0}, "on_each_pair's_order": {"agree": 4, "disagree": 0, "too_close_to_tell": 2}, "mean_difference": -0.005, "mean_absolute_difference_as_percent_of_the_mean_size": 0.0, "mean_absolute_difference_in_changes_between_members_as_percent_of_their_mean_size": 2.4}}}]}